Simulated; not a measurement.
{"formula": "TiTa2Mo6", "space_group": "P-31m", "property": "Bader charges", "method": {"name": "r²SCAN, with Bader's analysis of the density", "program": "our DFT code", "known_error": "In our tests on over 100 crystals, our DFT code's and VASP's mean charges of an element differed by 0.01 e in the median, and by about 0.3 e at most, in perchlorates, where our DFT code's match a calculation with all the electrons."}, "notes": ["A Bader charge is not an oxidation state: in a salt it's usually smaller, and in an alloy it also counts how the atoms share the space.", "Our own script averages the atoms' charges, and gives any maximum of the density on a bond between two like atoms of a non-metal or metalloid to those atoms.", "Electrons between the atoms, as in an electride, count as an atom's unless the density has a maximum there.", "The values leave out spin–orbit coupling."], "values": {"mean_charges_e": {"Ti": 1.13, "Ta": 0.47, "Mo": -0.35}, "mean_basin_volumes_Å3": {"Ti": 10.4, "Ta": 15.4, "Mo": 17.3}}, "structure": {"cell": {"a": 7.721, "c": 2.809}, "sites": [["Ti", "1a", 0, 0, 0], ["Ta", "2c", "1/3", "2/3", 0], ["Mo", "6k", 0.3313, 0, 0.3457]], "relaxed_in": "r²SCAN", "starting_structure": "a calculated one from the Alexandria database"}, "ground_state": {"method": "r²SCAN", "program": "our DFT code", "energy_above_hull_meV_per_atom": 60, "magnetic_order": "none"}, "run_times": {"this_property": ["Our DFT code, r²SCAN single point with Bader charges (9 atoms, 648 k-points): 41 s on 4 vCPUs (AMD EPYC)."]}}